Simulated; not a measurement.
{"formula": "SrOsO3", "space_group": "Pnma", "property": "orbital make-up of the electronic states", "method": {"name": "r²SCAN, with Löwdin's projections of the states", "program": "our DFT code", "known_error": "In our tests on 61 crystals, our DFT code and VASP agreed within 0.05 eV on a centre and 1 point on a share nine times in ten, but another choice of orbitals often changes a share by 10 to 60% of itself, and typically moves a centre by 0.1 eV, or by 0.3 for an early metal's d and 0.7 for a metal's p."}, "notes": ["Our DFT code projects the states on free atoms' orbitals, made orthogonal by Löwdin's method, and our own script averages over energy, so counts and shares are approximate.", "A shell's centre is the mean energy of the middle 80% of its filled states, over all its element's atoms, and its marks are the means around their 10% and 90% points. Its count includes its share of the bonds, so a formally empty shell has one too.", "What a shell has below the lowest energy that is counted, as in the 2s bands of N, O and F, is left out, so its count can be short.", "Energies are from the Fermi level, and states are counted down to −12 eV. A shell may have gaps between its marks, so its centre is a mean and needn't be a level. Weight in a distant band can pull a mark far out, and the centre too.", "Densities of states are of both spins, and are converged to about 5%, except beside narrow peaks and in dips. Those at the Fermi level are averaged over about 0.1 eV, so beside a steep edge they take in its tail.", "The rest of the states lies in shells that aren't named, such as most elements' outer s, or in no orbital, as between the atoms. Most metals' empty p shells aren't projected on, so their neighbours' counts and shares take in part of that weight.", "The empty d shell of Sr is projected on for the shares, and not for the counts.", "The d shell of Sr is wide enough to take in part of the neighbours' states, so its weight at the Fermi level can be too high.", "These states are calculated without spin–orbit coupling, which would split Os 5d.", "The remaining notes are on the crystal's structure and ground state.", "A real form can lie above another if it is made at high pressure or temperature. DFT can also misrank two forms, as r²SCAN puts rutile above anatase, and hcp Co above bcc.", "Without a U, r²SCAN can turn an insulating oxide or halide with moments into a metal.", "The magnetic orders were compared without spin–orbit coupling, which is strong on Os, and can change which is lowest.", "r²SCAN can give a metal moments that are too large, or that the real one lacks, and can choose the wrong order."], "caution": "The crystal's structure or ground state is in some doubt; see the notes after the results.", "values": {"filled_shells": {"Os 5d": {"electrons_per_atom": 5.7, "centre_eV": -4.2, "lower_mark_eV": -8.1, "upper_mark_eV": -0.5}, "O 2p": {"electrons_per_atom": 5.1, "centre_eV": -5.26, "lower_mark_eV": -7.9, "upper_mark_eV": -2.5}}, "states_at_the_fermi_level_per_eV_per_atom": 0.22, "mean_states_per_eV_per_atom_in_ranges_from_the_fermi_level": {"−1.5 to 0 eV": 0.41, "−0.3 to 0 eV": 0.26, "0 to 0.3 eV": 0.26, "0 to 1.5 eV": 0.29}, "shares_at_the_fermi_level_percent": {"Os 5d": 68, "O 2p": 28, "Sr 4d": 2, "the rest": 2}, "states_at_the_fermi_level_per_eV_per_atom_of_its_element": {"Sr 4d": 0.022, "Os 5d": 0.75, "O 2p": 0.1}}, "structure": {"cell": {"a": 5.563, "b": 7.905, "c": 5.608}, "sites": [["Sr", "4c", 0.0263, 0.25, 0.4964], ["Os", "4a", 0, 0, 0], ["O", "4c", 0.4957, 0.25, 0.5606], ["O", "8d", 0.2176, 0.5312, 0.7179]], "relaxed_in": "r²SCAN", "starting_structure": "a calculated one from the Materials Project"}, "ground_state": {"method": "r²SCAN", "program": "our DFT code", "energy_above_hull_meV_per_atom": 70, "magnetic_order": "ferromagnetic"}, "notes_on_the_results": {"notes": ["Within 1.5 eV of the Fermi level the density of states, per eV and atom and averaged over about 0.1 eV, is highest (0.53) at −0.70 eV. It stays above half of that from −1.53 to −0.18 eV, which reaches beyond those 1.5 eV. Within 1.5 eV of the Fermi level it is lowest (0.13) at the upper end of that range.", "The remaining notes are on the crystal's structure and ground state.", "Another structure of this formula, one from Alexandria in space group C2/m, lies 68 meV per atom below the crystal.", "Spin–orbit coupling takes the ground state's density of states at the Fermi level from 0.22 to 0.30 per eV per atom.", "By the formula's charges, its Os has four 5d electrons, and in an octahedron spin–orbit coupling usually leaves such an ion with no moment (J = 0). So the real crystal may well have no moments on Os, and no order of them. In our tests K₂OsBr₆ and Ba₂YIrO₆ kept their moments even with the coupling, though both are really non-magnetic (Warzanowski et al., doi:10.1103/PhysRevB.108.125120, 2023; and Hammerath et al., arXiv:1707.06027, 2017)."]}, "run_times": {"this_property": ["Our DFT code, r²SCAN single point with density of states, 2 runs (20 atoms, 245 k-points, 1,296-point k-mesh for the density of states, spin-polarised): 98 s to 1.8 min each on 16 vCPUs (AMD EPYC).", "Of these, the runs added for the analysis of the shells (methods run: r²SCAN) used 26 vCPU-minutes.", "Of these, the runs added for the analysis of the Fermi level (methods run: r²SCAN) used 29 vCPU-minutes.", "A calculation may also rest on runs that weren't added for it."]}}